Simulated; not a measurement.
{"formula": "Zr6Os7Al16", "space_group": "Fm-3m", "property": "plasma frequency and Fermi velocity", "method": {"name": "r²SCAN", "program": "The DFT code and BoltzTraP2 26.3.1", "known_error": "In our tests on 28 metals, its plasma frequencies missed the measured ones by 13% in the median and were mostly too high, most of all in the magnets Fe and FeSn, at 1.7 and 2.6 times the measured."}, "notes": ["BoltzTraP2 interpolated the bands from 752 irreducible k-points. The sums over the Fermi surface are at 300 K, without spin–orbit coupling. The plasma frequency is Drude's, unscreened. All electrons are taken to have one mean free path λ, which isn't calculated. Correlations that make electrons heavier are left out."], "structure": {"cell": {"a": 12.321}, "sites": [["Zr", "24e", 0.291, 0, 0], ["Os", "4a", 0, 0, 0], ["Os", "24d", 0, 0.25, 0.25], ["Al", "32f", 0.1199, 0.1199, 0.1199], ["Al", "32f", 0.3356, 0.3356, 0.3356]], "relaxed_in": "r²SCAN", "starting_structure": "a calculated one from the Open Quantum Materials Database"}, "values": {"plasma_frequency_eV": 2.02, "rms_fermi_velocity_1e5_m_per_s": 2.03, "resistivity_times_mean_free_path_1e-16_ohm_m2": 28.8}, "ground_state": {"method": "r²SCAN", "program": "dft", "energy_above_hull_meV_per_atom": 17, "magnetic_order": "none"}, "notes_on_the_results": {"notes": ["On their own k-mesh, these sums have 0.61 states per eV and atom at the Fermi level."]}, "run_times": {"this_property": ["r²SCAN single point with band energies, 11 runs (29 atoms, 5×5×5 k-mesh): from 10 s (bands at 16 k-points) to 98 s (bands at 752 k-points) on 16 vCPUs (AMD EPYC), summing to 7.8 min.", "BoltzTraP2, band interpolation and Boltzmann transport, 6 runs (29 atoms, 11 bands): from 4 s (16 irreducible k-points) to 17 s (752 irreducible k-points) on 4 vCPUs (AMD EPYC), summing to 43 s.", "Together these used 2.1 vCPU-hours."]}}